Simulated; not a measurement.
{"formula": "TaO(PO4)", "space_group": "P4/n", "property": "band gap", "method": {"name": "HSE06, without phonons or spin–orbit coupling, but for the values that name the coupling", "program": "dft"}, "notes": ["HSE06's band edges were sought on its k-mesh, at points where the ground state's bands lie at or near their edges, and where its own levels pointed to a narrower gap. So a place that symmetry doesn't fix is usually taken from those bands, and is only rough.", "The change that spin–orbit coupling makes to the gap is from HSE06 made self-consistent with it.", "Coordinates of k are in the reciprocal axes of the conventional cell."], "caution": "The crystal's structure or ground state is in some doubt; see the notes after the results.", "structure": {"origin_choice": 2, "cell": {"a": 6.447, "c": 3.998}, "sites": [["Ta", "2c", 0.25, 0.25, 0.2677], ["P", "2a", 0.25, 0.75, 0], ["O", "2c", 0.25, 0.25, 0.7206], ["O", "8g", 0.0557, 0.738, 0.7821]], "relaxed_in": "r²SCAN", "starting_structure": "a calculated one from the Materials Project"}, "values": {"band_gap_eV": 5.55, "gap_type": "indirect", "valence_top_at": "R", "conduction_bottom_at": "near k = (0.47, 0.4, 0)", "least_direct_gap_eV": 5.98, "least_direct_gap_at": "near k = (0.29, 0.02, 0.5)", "band_gap_with_spin_orbit_eV": 5.47, "least_direct_gap_with_spin_orbit_eV": 5.96}, "ground_state": {"method": "r²SCAN", "program": "dft", "energy_above_hull_meV_per_atom": 20, "band_gap_eV": 4.42, "band_gap_with_spin_orbit_eV": 4.33, "magnetic_order": "none"}, "notes_on_the_results": {"notes": ["The remaining notes are on the crystal's structure and ground state.", "The crystal lies 20 meV per atom above another structure of this formula, one from the Materials Project in space group Pnma."], "on_the_method": {"known_error": "In our tests on 35 oxides of early transition metals to which it gave over 4 eV, HSE06's gap was always wider than the measured one, mostly an edge of absorption, by 1.0 eV on average."}}, "run_times": {"this_property": ["HSE06 single point with band energies, 2 runs (14 atoms, 45 k-points, bands at 4 k-points): 12 to 20 s each on 16 vCPUs (AMD EPYC).", "HSE06+SOC single point with band energies (14 atoms, 45 k-points, bands at 4 k-points): 84 s on 16 vCPUs (AMD EPYC).", "Together these used 31 vCPU-minutes."]}}